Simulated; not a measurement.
{"formula": "Eu(SeO3)Br", "space_group": "Pnma", "property": "magnetic ordering temperature, exchange couplings and magnons", "method": {"name": "r²SCAN+U (U = 5.4 eV on Eu) linear response, with a classical Monte Carlo", "program": "The DFT code and UppASD 6.0.2", "known_error": "Our tests had too few crystals with such spins to give its error."}, "notes": ["These values belong to the calculated collinear order, which may well not be the real one, and another order would have others.", "The spins are turned slightly, with all the electrons free to relax, and the energy is mapped on E = −Σ J e·e over pairs of unit vectors, so a positive J favours parallel spins.", "The response is on a k-mesh of 24 points, with 492 empty bands and a smearing of 0.05 eV.", "The Curie–Weiss temperature is much rougher than an ordering temperature, and can have the wrong sign where couplings compete.", "With the same couplings, quantum spins S would have mean-field and Curie–Weiss temperatures (S + 1)/S times as large as these classical ones.", "The model leaves out the spins' dipolar energy, which matters where they order at a few kelvin.", "With a U the couplings and magnons may still be too strong. Classical spins order too low, which can hide that in the temperature.", "The remaining notes are on the crystal's structure and ground state.", "r²SCAN puts Eu's filled 4f levels too high, which narrows the gap of a compound of divalent Eu or closes it, and its volume can be 5% too small. It also binds trivalent Eu too weakly, by about 0.6 eV for each Eu atom beyond its usual error, in our test against measurement.", "Beside the open 4f shell of trivalent Ce, Eu or Yb, the gap in r²SCAN usually opens at the 4f levels, and was 4 to 8 times too narrow in our tests on five oxides.", "r²SCAN can choose the wrong magnetic order, or give one to a crystal that really has none."], "caution": "Some of these results are doubtful; see the notes after them.", "structure": {"cell": {"a": 7.508, "b": 7.079, "c": 9.171}, "sites": [["Eu", "4c", 0.1126, 0.25, 0.0295], ["Se", "4c", 0.2222, 0.25, 0.6352], ["Br", "4c", 0.4644, 0.25, 0.1737], ["O", "4c", 0.2612, 0.25, 0.8156], ["O", "8d", 0.1368, 0.575, 0.0738]], "relaxed_in": "r²SCAN", "starting_structure": "a guess, made by putting other elements into another crystal's structure, and relaxing or resizing it with learned potentials"}, "values": {"neel_temperature_K": null}, "ground_state": {"method": "r²SCAN", "program": "dft", "energy_above_hull_meV_per_atom": 0, "magnetic_order": "antiferromagnetic", "kind_of_order_is_decided_in_this_method": false}, "notes_on_the_results": {"notes": ["None of the figures below is given as a value, since its Eu has the moment of the trivalent ion, whose real orbital moment cancels its spin, so that the real crystal may lack the model's spins on Eu.", "In this calculation it is an insulator. Its spins are Eu 5.99 μB, with what they induce around them.", "The chief couplings in meV, each with the first atom's number of such neighbours and how their spins lie: Eu–Eu −0.21 (1 at 3.96 Å, parallel), +0.18 (1 at 3.96 Å, opposed), −0.28 (2 at 5.52 Å, parallel), +0.01 (4 at 6.15 Å, half opposed), +0.02 (2 at 6.35 Å, opposed), −0.05 (2 at 7.08 Å, opposed).", "All of one atom's couplings add up to: Eu −0.92 meV. In such a sum each counts as positive where it favours this order. The model fades them out between 7 and 14 Å, and each sum is of the faded ones, though the chief couplings are given whole. Pairs that the crystal's symmetry relates have different couplings in this order, which no Heisenberg model on a rigid lattice would give. The couplings are therefore averaged, and then add up to: Eu −0.51 meV. In the model, parallel spins lie 0.06 meV per spin above this order, with the structure held.", "Cooled in UppASD, the model ends in a spiral or canted state, 0.60 meV per spin below this order. In that state the Eu–Eu pairs at 5.52 Å that are parallel in this order have a mean cosine of −1.00, and the Eu–Eu pairs at 6.35 Å that are opposed in this order have a mean cosine of +1.00. That is for the averaged couplings. With those that were calculated, a small turn lowers this order's energy markedly, so a canted state or another order may lie lower.", "In a classical Monte Carlo (UppASD) the cooled state orders at 1.3 K, against 2.7 K in mean field. That state isn't the collinear order that was calculated. Couplings from small turns may not hold so far from the calculated order, so they suggest only that turning some spins would lower it. The Curie–Weiss temperature is −2.4 K for these classical spins.", "In our tests this response put near neighbours' couplings up to about 4 meV too far in favour of the order that it started from. With couplings as weak as these, that can decide whether the order is stable, and raise its temperature and its magnons' energies and speeds.", "The remaining notes are on the crystal's structure and ground state.", "Its Eu has a moment of about 6 μB, which marks it as trivalent, or nearly so. The real trivalent ion has no moment in its ground state, since its orbital moment, which is left out here, cancels its spin. r²SCAN also puts its one empty majority-spin 4f level at or just above the Fermi level, which closes any real gap or makes it far too narrow.", "The magnetic order is undecided, since the states that were compared may fill their orbitals differently.", "In its magnetic order, a distortion strains the crystal by up to 0.2% and shifts atoms by up to 0.03 Å, which is averaged out in the structure that is given."]}, "run_times": {"this_property": ["r²SCAN+U single point (48 atoms, 18 k-points, spin-polarised, light settings): 24 s on 16 vCPUs (Intel Xeon).", "r²SCAN+U single point with exchange couplings (48 atoms, 24 k-points, spin-polarised): 29 min on 32 vCPUs (Intel Xeon).", "UppASD, classical Heisenberg Monte Carlo temperature scan with the model's ground state (8 spins and 376 couplings per cell, supercells of some thousands of spins): 23 s on 16 vCPUs (Intel Xeon).", "Together these used 16 vCPU-hours."]}}